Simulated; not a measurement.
{"material": "amorphous SiO₂/largely crystalline HfO₂ with an oxide layer of 50% Al and 50% Dy", "family": "dipole layers between amorphous silica and largely crystalline hafnia", "design": {"dopant": "Al", "codopant": "Dy", "share": 50}, "added_cations_1e14_per_cm2": {"Al": 3.63, "Dy": 3.63}, "method": "Learned potentials made this structure. NEP89 quenched the two films, and PET-MAD relaxed them, and then, with every mass set to 25 u, melted the middle of the stack at 5000 K, held it at 3200 K for 4.5 ps, cooled it to 1400 K in 9 ps and then to 100 K, and relaxed it. r²SCAN in our DFT code at 500 eV (PAW, Γ point, dipole correction) then relaxed it for up to 12 steps, towards 0.12 eV/Å. Atoms tagged 0 stayed where the potentials put them, and those tagged 2 moved as one body. The undoped stacks' and crystalline oxides' values were calculated beforehand in our DFT code, with the same PAW files. A threshold shift is the vacuum step of a blank, which is the same stack with a layer of HfO₂, less this stack's. The learned potential is poor for open 4f shells, so it melted Y in place of Dy, and only the DFT relaxation tells the two apart. There Dy is trivalent, with its 4f electrons held in the core, so their levels are left out of the gap.", "check_against_measurements": "This method missed its check: for six elements, differences between mean shifts were 0.32 V off, where 0.25 was allowed and predicting no change gives 0.44. That supports a large change's direction, and not its size. The other quantities are unchecked. Measured with Al alone, in other stacks: +40 mV for each 10¹⁴/cm² (Suarez-Segovia et al., IEEE Electron Device Letters), and +0.12 V for 0.56 nm of its oxide (Zheng et al., IEEE Transactions on Electron Devices, 2022). Measured with Dy alone, in other stacks: about −0.25 V from a 1 nm cap, of which an unknown share reached the interface (Van Elshocht et al., Journal of Vacuum Science and Technology B 27, 209, 2009).", "limits": "There is no silicon channel, gate metal or fixed charge, and the layer was put at the interface by hand. The potentials have no explicit long-range electrostatics. PET-MAD's energies favour large dipoles more than r²SCAN's do, so it probably exaggerates differences between layers. The slab's free faces can set its gap. The melt's height is fixed by an assumed volume for each oxide, which the added thickness mostly repeats.", "note": "This is one small glass. Its step scatters from glass to glass by 0.6 to 1.2 V, depending on the layer, so only the mean of many is a prediction. A state's shares are as our DFT code divides it among the atoms, and another division would give other shares.", "caution": "Some of these results are doubtful; see the notes after them.", "zero_of_the_shifts": "The blank only adds HfO₂ to HfO₂, which should shift nothing, yet its vacuum step lies 0.26 ± 0.05 V from that of the stack with no layer, for an unknown cause. So the zero of these shifts is unsure by about that much, and those from the blank were mostly more negative than the measured ones. This layer's mean shift is negative from the blank and positive from the stack with no layer, so the calculation doesn't show which way it moves a threshold.", "threshold_shift_of_all_cells_V": {"mean": -0.203, "standard_error": 0.077, "cells": 127, "mean_from_the_stack_with_no_layer": 0.067}, "r2SCAN": {"vacuum_step_hafnia_less_silica_eV": -0.712, "slab_gap_eV": 4.544, "highest_filled_state_shares": {"Si": 0.0, "O": 0.96, "Hf": 0.04, "Al": 0.0, "Dy": 0.0}, "lowest_empty_state_shares": {"Si": 0.0, "O": 0.4, "Hf": 0.6, "Al": 0.0, "Dy": 0.0}, "threshold_shift_V": -1.263, "largest_force_left_eV_per_angstrom": 0.112, "dopants": {"Al": {"effective_coordination_number": 4.51, "oxygen_bond_angstrom": 1.837, "share_of_its_oxygens_on_Si": 0.39, "share_of_its_oxygens_on_Hf": 0.56}, "Dy": {"effective_coordination_number": 5.45, "oxygen_bond_angstrom": 2.275, "share_of_its_oxygens_on_Si": 0.33, "share_of_its_oxygens_on_Hf": 0.67}}, "Si_O_Si_bridges": 42, "oxygens_on_one_Si": 11, "O_O_bonds": 0}, "structure_from_the_learned_potentials": {"cell_angstrom": [10.5, 10.5, 29.0], "elements": "Si Si O O O Si O Si Si O O Si O O Si O O O O O O Si O O Si Si Si Si O O O Si O O O O Si O Si O O O O O Si O O O Si O O Si O Si O O Si O O O Si O Si O O O O O Si O Si O O O O Hf O Hf O Hf O O Hf O Hf Hf O O Hf O O O Hf O Hf O Hf O O O Hf O Hf O Hf Hf O Hf O O O O O O O O O O O O Hf O O O O Hf Hf O O Hf O O O Hf Hf Hf O Hf O O Hf O O O O Al Dy O O O O O Al O Al O O Dy Dy Dy Al O O O", "tags": "01101100010001111011011010111101100111011111110010010011101000001100010021211111222212222112121221111122111221211121212122121212122221222111221111111111111111111111", "positions_angstrom": [[5.265, 9.789, 6.275], [7.586, 5.754, 9.354], [3.74, 4.597, 18.183], [4.364, 3.748, 6.68], [8.742, 5.347, 10.447], [1.762, 7.517, 14.182], [2.082, 4.79, 7.331], [4.171, 7.804, 8.288], [0.012, 1.104, 7.002], [3.843, 9.734, 11.912], [4.382, 6.175, 8.008], [0.307, 8.926, 6.01], [2.952, 1.602, 7.485], [10.31, 0.579, 14.163], [8.728, 9.139, 11.146], [7.106, 2.519, 10.574], [7.272, 5.861, 13.008], [5.263, 8.869, 7.653], [8.643, 1.867, 12.602], [7.94, 0.023, 10.82], [6.665, 4.502, 8.801], [3.93, 8.123, 11.519], [1.792, 2.926, 9.234], [0.81, 10.486, 6.114], [9.032, 1.713, 14.207], [8.231, 9.89, 6.247], [0.564, 10.208, 12.986], [6.742, 6.97, 11.958], [5.16, 3.45, 13.246], [1.55, 0.665, 12.156], [0.596, 0.721, 8.5], [5.066, 1.819, 13.379], [2.886, 4.629, 12.217], [3.448, 6.298, 5.639], [4.139, 8.991, 5.349], [7.802, 8.21, 12.063], [3.014, 0.537, 11.518], [6.202, 1.018, 12.581], [2.056, 1.378, 8.818], [2.622, 7.416, 12.141], [9.217, 8.362, 9.826], [1.459, 9.153, 13.838], [6.632, 6.614, 10.343], [4.513, 1.267, 14.708], [10.361, 5.131, 10.277], [3.807, 1.904, 12.108], [1.498, 8.148, 5.219], [10.365, 4.466, 8.807], [7.475, 1.342, 11.621], [6.758, 9.815, 5.589], [2.825, 8.132, 7.43], [6.022, 3.323, 9.684], [8.307, 6.558, 8.1], [2.994, 7.885, 5.822], [4.02, 8.029, 9.886], [2.906, 0.595, 9.922], [4.107, 3.704, 12.014], [8.932, 0.849, 6.639], [10.04, 9.489, 12.018], [9.318, 9.075, 5.321], [3.603, 5.219, 6.9], [0.397, 2.699, 6.892], [4.455, 2.186, 7.287], [5.073, 0.924, 6.45], [4.881, 3.955, 10.642], [0.918, 6.333, 10.358], [5.297, 2.321, 8.686], [10.45, 8.149, 7.429], [1.056, 3.74, 8.0], [5.246, 7.531, 12.252], [9.045, 8.014, 8.258], [8.076, 9.159, 7.68], [2.08, 5.706, 23.721], [5.462, 7.323, 16.355], [9.076, 5.706, 23.717], [9.115, 8.487, 18.428], [9.036, 7.067, 20.006], [3.644, 5.959, 19.678], [9.018, 9.65, 16.651], [7.273, 0.625, 19.685], [9.069, 2.897, 23.777], [2.075, 0.456, 23.727], [0.327, 1.748, 23.355], [0.331, 0.494, 21.771], [0.335, 5.853, 16.362], [9.082, 9.585, 22.257], [9.081, 0.457, 23.729], [0.326, 3.22, 21.969], [3.828, 6.996, 23.353], [0.132, 4.399, 17.952], [7.575, 1.67, 17.818], [5.578, 8.146, 23.78], [7.341, 5.957, 19.606], [5.573, 0.455, 23.713], [5.454, 8.548, 17.954], [7.336, 0.489, 21.771], [2.079, 4.333, 22.25], [9.148, 5.717, 15.372], [2.005, 4.676, 20.149], [5.584, 4.601, 20.03], [5.482, 3.503, 18.244], [5.529, 9.903, 20.132], [9.073, 4.331, 22.251], [7.314, 5.742, 21.771], [0.29, 5.816, 19.682], [3.908, 0.724, 19.639], [2.144, 1.787, 19.459], [5.571, 4.336, 22.254], [2.08, 2.898, 23.778], [0.708, 9.432, 18.271], [2.078, 8.148, 23.779], [7.396, 4.423, 18.045], [2.172, 9.862, 20.193], [7.659, 7.083, 17.854], [7.332, 8.466, 21.968], [9.066, 4.507, 20.058], [5.573, 5.704, 23.732], [9.172, 9.816, 20.027], [3.816, 0.487, 21.766], [2.359, 0.813, 16.285], [5.579, 9.577, 22.25], [5.57, 2.896, 23.778], [1.94, 7.186, 19.879], [3.829, 8.462, 21.96], [9.101, 1.815, 19.968], [3.823, 1.746, 23.347], [9.07, 3.06, 18.449], [3.825, 3.21, 21.952], [5.649, 1.93, 19.686], [7.327, 6.995, 23.355], [0.331, 8.466, 21.958], [0.332, 5.743, 21.766], [7.32, 3.216, 21.958], [0.425, 0.621, 19.606], [0.331, 7.0, 23.349], [2.08, 9.584, 22.252], [3.832, 5.739, 21.769], [3.812, 5.977, 16.325], [0.974, 7.69, 15.674], [5.529, 7.081, 19.453], [7.324, 1.75, 23.349], [9.083, 8.146, 23.781], [3.697, 9.714, 18.198], [3.204, 7.017, 14.705], [9.532, 3.171, 14.605], [1.662, 5.873, 11.919], [0.648, 9.983, 16.104], [0.803, 6.349, 13.476], [0.234, 4.423, 11.701], [5.359, 4.597, 16.293], [3.356, 7.248, 17.902], [5.695, 10.26, 16.583], [7.5, 0.221, 16.624], [7.253, 9.573, 18.345], [4.159, 0.701, 16.345], [0.049, 1.698, 17.823], [4.215, 1.974, 17.626], [2.018, 2.847, 17.484], [7.091, 5.89, 16.106], [9.289, 4.912, 13.296], [2.273, 8.618, 18.841], [7.881, 1.082, 15.103], [0.008, 6.958, 17.964], [2.062, 4.848, 16.114]]}, "structure_after_r2SCAN": {"cell_angstrom": [10.5, 10.5, 29.0], "elements": "Si Si O O O Si O Si Si O O Si O O Si O O O O O O Si O O Si Si Si Si O O O Si O O O O Si O Si O O O O O Si O O O Si O O Si O Si O O Si O O O Si O Si O O O O O Si O Si O O O O Hf O Hf O Hf O O Hf O Hf Hf O O Hf O O O Hf O Hf O Hf O O O Hf O Hf O Hf Hf O Hf O O O O O O O O O O O O Hf O O O O Hf Hf O O Hf O O O Hf Hf Hf O Hf O O Hf O O O O Al Dy O O O O O Al O Al O O Dy Dy Dy Al O O O", "tags": "01101100010001111011011010111101100111011111110010010011101000001100010021211111222212222112121221111122111221211121212122121212122221222111221111111111111111111111", "positions_angstrom": [[5.265, 9.789, 6.275], [7.58, 5.759, 9.348], [3.651, 4.633, 18.106], [4.364, 3.748, 6.68], [8.736, 5.354, 10.443], [1.689, 7.561, 14.159], [2.082, 4.79, 7.331], [4.171, 7.804, 8.288], [0.012, 1.104, 7.002], [3.792, 9.752, 11.923], [4.382, 6.175, 8.008], [0.307, 8.926, 6.01], [2.952, 1.602, 7.485], [10.244, 0.624, 14.124], [8.703, 9.167, 11.111], [7.08, 2.54, 10.561], [7.223, 5.88, 12.94], [5.263, 8.869, 7.653], [8.6, 1.873, 12.547], [7.912, 0.04, 10.742], [6.665, 4.502, 8.801], [3.891, 8.149, 11.507], [1.796, 2.926, 9.229], [0.81, 10.486, 6.114], [8.962, 1.746, 14.153], [8.231, 9.89, 6.247], [0.516, 10.262, 12.957], [6.713, 7.013, 11.917], [5.174, 3.427, 13.21], [1.515, 0.72, 12.143], [0.596, 0.721, 8.5], [5.045, 1.797, 13.332], [2.89, 4.65, 12.237], [3.448, 6.298, 5.639], [4.139, 8.991, 5.349], [7.772, 8.253, 12.037], [2.977, 0.555, 11.512], [6.163, 0.986, 12.518], [2.056, 1.378, 8.818], [2.586, 7.434, 12.101], [9.216, 8.362, 9.821], [1.394, 9.191, 13.8], [6.626, 6.653, 10.301], [4.434, 1.237, 14.63], [10.357, 5.13, 10.276], [3.786, 1.924, 12.064], [1.498, 8.148, 5.219], [10.365, 4.466, 8.807], [7.438, 1.338, 11.573], [6.758, 9.815, 5.589], [2.825, 8.132, 7.43], [5.998, 3.341, 9.68], [8.307, 6.558, 8.1], [2.994, 7.885, 5.822], [4.003, 8.059, 9.873], [2.897, 0.59, 9.917], [4.097, 3.712, 12.007], [8.932, 0.849, 6.639], [10.008, 9.543, 11.974], [9.318, 9.075, 5.321], [3.603, 5.219, 6.9], [0.397, 2.699, 6.892], [4.455, 2.186, 7.287], [5.073, 0.924, 6.45], [4.85, 3.979, 10.625], [0.914, 6.329, 10.346], [5.297, 2.321, 8.686], [10.45, 8.149, 7.429], [1.056, 3.74, 8.0], [5.222, 7.57, 12.212], [9.045, 8.014, 8.258], [8.076, 9.159, 7.68], [1.976, 5.779, 23.639], [5.374, 7.34, 16.315], [8.972, 5.779, 23.635], [9.015, 8.538, 18.372], [8.93, 7.14, 19.947], [3.535, 6.004, 19.599], [8.921, 9.717, 16.582], [7.172, 0.684, 19.61], [8.965, 2.969, 23.695], [1.971, 0.528, 23.645], [0.223, 1.82, 23.273], [0.227, 0.567, 21.689], [0.251, 5.883, 16.303], [8.978, 9.658, 22.175], [8.977, 0.53, 23.646], [0.222, 3.293, 21.886], [3.724, 7.069, 23.271], [0.046, 4.432, 17.868], [7.476, 1.724, 17.734], [5.473, 8.218, 23.698], [7.245, 6.009, 19.536], [5.469, 0.528, 23.631], [5.369, 8.59, 17.886], [7.232, 0.561, 21.689], [1.975, 4.406, 22.168], [9.079, 5.768, 15.295], [1.901, 4.729, 20.057], [5.498, 4.648, 19.947], [5.393, 3.547, 18.166], [5.423, 9.96, 20.046], [8.969, 4.404, 22.169], [7.21, 5.815, 21.689], [0.192, 5.868, 19.607], [3.809, 0.775, 19.562], [2.05, 1.835, 19.364], [5.467, 4.408, 22.172], [1.976, 2.971, 23.696], [0.602, 9.462, 18.203], [1.974, 8.221, 23.697], [7.302, 4.474, 17.955], [2.075, 9.916, 20.104], [7.556, 7.135, 17.795], [7.228, 8.539, 21.886], [8.962, 4.572, 19.968], [5.469, 5.776, 23.65], [9.075, 9.887, 19.946], [3.712, 0.559, 21.684], [2.265, 0.865, 16.217], [5.475, 9.65, 22.168], [5.466, 2.969, 23.696], [1.832, 7.242, 19.811], [3.725, 8.535, 21.878], [9.002, 1.885, 19.893], [3.719, 1.819, 23.265], [8.978, 3.11, 18.371], [3.721, 3.283, 21.87], [5.551, 1.981, 19.607], [7.223, 7.068, 23.273], [0.227, 8.539, 21.876], [0.228, 5.816, 21.684], [7.216, 3.289, 21.876], [0.329, 0.674, 19.525], [0.227, 7.072, 23.267], [1.976, 9.657, 22.17], [3.728, 5.812, 21.687], [3.732, 5.998, 16.272], [0.898, 7.735, 15.637], [5.422, 7.129, 19.384], [7.219, 1.822, 23.267], [8.979, 8.219, 23.698], [3.6, 9.747, 18.113], [3.137, 7.07, 14.658], [9.457, 3.207, 14.544], [1.647, 5.878, 11.917], [0.557, 10.02, 16.056], [0.746, 6.392, 13.436], [0.233, 4.425, 11.695], [5.269, 4.619, 16.211], [3.235, 7.277, 17.835], [5.612, 10.296, 16.517], [7.406, 0.271, 16.553], [7.16, 9.618, 18.29], [4.061, 0.719, 16.284], [-0.05, 1.733, 17.743], [4.129, 2.011, 17.542], [1.929, 2.877, 17.389], [7.018, 5.914, 16.067], [9.233, 4.957, 13.248], [2.174, 8.659, 18.764], [7.782, 1.136, 15.025], [-0.113, 6.991, 17.891], [1.975, 4.884, 16.041]]}, "notes_on_the_results": {"known_limit": "Where our DFT code holds a lanthanide's 4f shell in the core, it uses pslibrary's PAW files with an added f projector. That projector was set by agreement with VASP, so a repeat in VASP isn't wholly independent. "}, "run_times": ["melt and quench of 2 cells with the learned potential PET-MAD, 64 runs (164 atoms): 2,225 to 6,183 s each on 4 vCPUs (AMD EPYC, Intel Xeon).", "r²SCAN relaxation in our DFT code, 128 runs (164 atoms): 113 to 864 s each on 16 vCPUs (AMD EPYC, Intel Xeon).", "HSE06 single point in our DFT code, 4 runs (164 atoms): 510 to 821 s each on 16 vCPUs (AMD EPYC, Intel Xeon)."]}